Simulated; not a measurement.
{"formula": "Sr2CaPd3Bi4", "space_group": "P-4m2", "property": "orbital make-up of the electronic states", "method": {"name": "r²SCAN+rVV10, with Löwdin's projections of the states", "program": "our DFT code", "known_error": "In our tests on 61 crystals, our DFT code and VASP agreed within 0.05 eV on a centre and 1 point on a share nine times in ten, but another choice of orbitals often changes a share by 10 to 60% of itself, and typically moves a centre by 0.1 eV, or by 0.3 for an early metal's d and 0.7 for a metal's p."}, "notes": ["Our DFT code projects the states on free atoms' orbitals, made orthogonal by Löwdin's method, and our own script averages over energy, so counts and shares are approximate.", "A shell's centre is the mean energy of the middle 80% of its filled states, over all its element's atoms, and its marks are the means around their 10% and 90% points. Its count includes its share of the bonds, so a formally empty shell has one too.", "Energies are from the Fermi level, and states are counted down to −12 eV, or −17 for Bi 6s and Bi 6p. A shell may have gaps between its marks, so its centre is a mean and needn't be a level. Weight in a distant band can pull a mark far out, and the centre too.", "Densities of states are of both spins, and are converged to about 5%, except beside narrow peaks and in dips. Those at the Fermi level are averaged over about 0.1 eV, so beside a steep edge they take in its tail.", "The rest of the states lies in shells that aren't named, such as most elements' outer s, or in no orbital, as between the atoms. Most metals' empty p shells aren't projected on, so their neighbours' counts and shares take in part of that weight.", "The empty d shells of Sr and Ca are projected on for the shares, and not for the counts.", "The d shells of Sr and Ca are wide enough to take in part of the neighbours' states, so their weight at the Fermi level can be too high.", "These states are calculated without spin–orbit coupling, which would split Bi 6p."], "structure": {"cell": {"a": 4.677, "c": 12.395}, "sites": [["Sr", "2g", 0, 0.5, 0.2638], ["Ca", "1a", 0, 0, 0], ["Pd", "1b", 0.5, 0.5, 0], ["Pd", "2g", 0, 0.5, 0.6256], ["Bi", "1c", 0.5, 0.5, 0.5], ["Bi", "1d", 0, 0, 0.5], ["Bi", "2g", 0, 0.5, 0.845]], "relaxed_in": "r²SCAN+rVV10", "starting_structure": "a calculated one from the Alexandria database"}, "values": {"filled_shells": {"Pd 4d": {"electrons_per_atom": 9.5, "centre_eV": -2.73, "lower_mark_eV": -4.0, "upper_mark_eV": -1.4}, "Bi 6s": {"electrons_per_atom": 1.8, "centre_eV": -10.94, "lower_mark_eV": -12.3, "upper_mark_eV": -6.3}, "Bi 6p": {"electrons_per_atom": 3.9, "centre_eV": -2.54, "lower_mark_eV": -4.9, "upper_mark_eV": -0.6}}, "states_at_the_fermi_level_per_eV_per_atom": 0.51, "mean_states_per_eV_per_atom_in_ranges_from_the_fermi_level": {"−1.5 to 0 eV": 0.68, "−0.3 to 0 eV": 0.44, "0 to 0.3 eV": 0.43, "0 to 1.5 eV": 0.24}, "shares_at_the_fermi_level_percent": {"Bi 6p": 48, "Pd 4d": 27, "Sr 4d": 9, "Ca 3d": 7, "Bi 6s": 3, "the rest": 6}, "states_at_the_fermi_level_per_eV_per_atom_of_its_element": {"Sr 4d": 0.24, "Ca 3d": 0.35, "Pd 4d": 0.45, "Bi 6s": 0.039, "Bi 6p": 0.6}}, "ground_state": {"method": "r²SCAN+rVV10", "program": "our DFT code", "energy_above_hull_meV_per_atom": 76, "magnetic_order": "none"}, "notes_on_the_results": {"notes": ["Within 1.5 eV of the Fermi level the density of states, per eV and atom and averaged over about 0.1 eV, is highest (0.93) at −1.40 eV. Within 1.5 eV of the Fermi level it is lowest (0.15) at +1.20 eV."]}, "run_times": {"this_property": ["Our DFT code, r²SCAN+rVV10 single point with density of states, 2 runs (10 atoms, 192 k-points, 1,176-point k-mesh for the density of states): 40 to 44 s each on 16 vCPUs (AMD EPYC).", "Of these, the runs added for the analysis of the shells (methods run: r²SCAN+rVV10) used 11 vCPU-minutes.", "Of these, the runs added for the analysis of the Fermi level (methods run: r²SCAN+rVV10) used 12 vCPU-minutes.", "A calculation may also rest on runs that weren't added for it."]}}